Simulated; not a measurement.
{"formula": "YCo4B4", "space_group": "P4_2/n", "property": "Bader charges", "method": {"name": "r²SCAN, with Bader's analysis of the density", "program": "our DFT code", "known_error": "In our tests on over 100 crystals, our DFT code's and VASP's mean charges of an element differed by 0.01 e in the median, and by about 0.3 e at most, in perchlorates, where our DFT code's match a calculation with all the electrons."}, "notes": ["A Bader charge is not an oxidation state: in a salt it's usually smaller, and in an alloy it also counts how the atoms share the space.", "Our own script averages the atoms' charges, and gives any maximum of the density on a bond between two like atoms of a non-metal or metalloid to those atoms.", "Electrons between the atoms, as in an electride, count as an atom's unless the density has a maximum there."], "caution": "The crystal's structure or ground state is in some doubt; see the notes after the results.", "values": {"mean_charges_e": {"Y": 1.81, "Co": -0.05, "B": -0.4}, "mean_basin_volumes_Å3": {"Y": 13.5, "Co": 10.6, "B": 8.6}}, "structure": {"origin_choice": 2, "cell": {"a": 6.905, "c": 3.779}, "sites": [["Y", "2a", 0.25, 0.25, 0.25], ["Co", "8g", 0.1086, 0.6321, 0.1416], ["B", "8g", 0.0486, 0.9123, 0.1453]], "relaxed_in": "r²SCAN", "starting_structure": "a calculated one from the Open Quantum Materials Database"}, "ground_state": {"method": "r²SCAN", "program": "our DFT code", "energy_above_hull_meV_per_atom": 0, "magnetic_order": "antiferromagnetic", "kind_of_order_is_decided_in_this_method": false}, "notes_on_the_results": {"notes": ["The remaining notes are on the crystal's structure and ground state.", "Learned potentials relaxed some other structures of this formula and put them higher, and DFT didn't calculate them, so one may still be lower.", "The magnetic order is undecided, since the lowest states are too close to rank with confidence. DFT often gives a metal weak moments that the real one lacks, so this one's may not be real."]}, "run_times": {"this_property": ["Our DFT code, r²SCAN single point with Bader charges (18 atoms, 450 k-points, spin-polarised): 5.5 min on 16 vCPUs (AMD EPYC)."]}}